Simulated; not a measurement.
{"formula": "Na5VO5", "space_group": "Pbcm", "property": "electric field gradients and quadrupole couplings", "method": {"name": "r²SCAN", "program": "dft", "known_error": "In our tests on 74 crystals, 83 quadrupole couplings of various elements lay typically 10% from the measured ones, and within 25% four times in five, though small ones can be far off."}, "notes": ["The gradients are for atoms at rest. Vzz is the tensor's principal value of largest size. A coupling is the size of eQVzz/h, for the isotope's tabulated quadrupole moment Q (Stone, IAEA, INDC(NDS)-0833, 2021). A site's number counts its element's sites in the structure's order.", "The remaining notes are on the crystal's structure and ground state.", "In our tests on thirteen oxides of pentavalent V, the gap in r²SCAN was from 13% narrower than the measured one to 30% wider, and more often wider."], "caution": "Some of these results are doubtful; see the notes after them.", "values": {"sites": {"Na1": {"Vzz_1e21_V_per_m2": -2.97, "asymmetry": 0.71, "Vzz_axis": "at 25° to its shortest bond (to O)", "isotope": "23Na", "quadrupole_coupling_size_MHz": 7.48, "highest_NQR_line_MHz": 4.04}, "Na2": {"Vzz_1e21_V_per_m2": -1.6, "asymmetry": 0.25, "Vzz_axis": "towards a neighbouring O", "isotope": "23Na", "quadrupole_coupling_size_MHz": 4.03, "highest_NQR_line_MHz": 2.04}, "Na3": {"Vzz_1e21_V_per_m2": -1.86, "asymmetry": 0.62, "Vzz_axis": "towards a neighbouring O", "isotope": "23Na", "quadrupole_coupling_size_MHz": 4.68, "highest_NQR_line_MHz": 2.48}, "Na4": {"Vzz_1e21_V_per_m2": -1.86, "asymmetry": 0.76, "Vzz_axis": "towards a neighbouring O", "isotope": "23Na", "quadrupole_coupling_size_MHz": 4.69, "highest_NQR_line_MHz": 2.56}, "V": {"Vzz_1e21_V_per_m2": -1.99, "asymmetry": 0.21, "isotope": "51V", "quadrupole_coupling_size_MHz": 2.5, "highest_NQR_line_MHz": 0.534}, "O1": {"Vzz_1e21_V_per_m2": 0.61, "asymmetry": 0.16, "isotope": "17O", "quadrupole_coupling_size_MHz": 0.376, "highest_NQR_line_MHz": 0.112}, "O2": {"Vzz_1e21_V_per_m2": 1.08, "asymmetry": 1.0, "isotope": "17O", "quadrupole_coupling_size_MHz": 0.667, "highest_NQR_line_MHz": 0.176}, "O3": {"Vzz_1e21_V_per_m2": 1.52, "asymmetry": 0.15, "isotope": "17O", "quadrupole_coupling_size_MHz": 0.941, "highest_NQR_line_MHz": 0.281}, "O4": {"Vzz_1e21_V_per_m2": 1.43, "asymmetry": 0.13, "isotope": "17O", "quadrupole_coupling_size_MHz": 0.887, "highest_NQR_line_MHz": 0.265}}}, "structure": {"cell": {"a": 5.742, "b": 15.951, "c": 6.564}, "sites": [["Na", "4c", 0.0209, 0.25, 0], ["Na", "4d", 0.1754, 0.0839, 0.25], ["Na", "4d", 0.5061, 0.2307, 0.25], ["Na", "8e", 0.2805, 0.5814, 0.0145], ["V", "4d", 0.2877, 0.4071, 0.25], ["O", "4d", -0.0089, 0.9461, 0.25], ["O", "4d", 0.1404, 0.6726, 0.25], ["O", "4d", 0.4812, 0.4887, 0.25], ["O", "8e", 0.3448, 0.1532, 0.5391]], "relaxed_in": "r²SCAN", "starting_structure": "a calculated one from the Materials Project"}, "ground_state": {"method": "r²SCAN", "program": "dft", "energy_above_hull_meV_per_atom": 0, "magnetic_order": "none"}, "notes_on_the_results": {"notes": ["Where the asymmetry is near 1, Vzz's sign and axis say little.", "The remaining notes are on the crystal's structure and ground state.", "Learned potentials relaxed some other structures of this formula and put them higher, and DFT didn't calculate them, so one may still be lower."]}, "run_times": {"this_property": ["r²SCAN single point with electric field gradients (44 atoms, 72 k-points): 18 s on 16 vCPUs (AMD EPYC)."]}}